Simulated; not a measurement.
{"material": "amorphous Al₅₂Hf₂₄Zr₁₆Ti₈ oxide", "nominal_atomic_percent": {"Al": 18.98, "Hf": 8.76, "O": 63.5, "Ti": 2.92, "Zr": 5.84}, "how_its_cells_were_made": "The learned potential PET-MAD-S 1.6 cooled 6 melts of about 102 atoms (starting temperature 3500 to 4500 K) at 77 to 98 K/ps, with its pressure corrected to DFT's, to 45% of their starting temperature, and then to 300 K in a few ps. VASP, in r²SCAN+rVV10 without spin, then relaxed each glass's atoms and volume at 0 K. Springs kept the hot anions from pairing. So fast a quench leaves more disorder than a real glass has, and the composition may really crystallise or unmix.", "cell": "Number 2 of 6. One cell's values scatter about the glass's.", "atoms_in_the_cell": {"Al": 18, "Hf": 9, "O": 63, "Ti": 3, "Zr": 6}, "structure": {"method": "A learned potential's quench, last relaxed in r²SCAN+rVV10 by our DFT code.", "cubic_cell_side_angstrom": 10.467, "positions_angstrom": {"Al": [[8.52, 3.72, 1.17], [10.41, 10.24, 0.22], [3.26, 5.72, 5.64], [7.34, 8.86, 3.73], [2.29, 0.68, 6.53], [6.2, 5.27, 5.17], [3.57, 3.06, 2.5], [6.98, 10.4, 8.31], [2.08, 2.08, 0.34], [6.11, 3.13, 3.09], [0.91, 7.48, 1.85], [9.29, 2.6, 9.29], [7.72, 0.46, 5.51], [3.96, 7.93, 0.39], [9.15, 6.11, 3.97], [7.43, 10.29, 0.89], [3.69, 7.62, 3.15], [3.25, 6.91, 8.22]], "Hf": [[1.12, 7.84, 5.1], [6.47, 5.93, 9.34], [8.97, 5.95, 7.04], [9.21, 1.42, 3.06], [3.34, 3.47, 8.35], [3.91, 10.35, 9.09], [0.71, 5.12, 9.43], [0.55, 4.51, 2.41], [5.95, 2.72, 10.47]], "O": [[9.83, 7.22, 5.63], [5.01, 6.68, 8.1], [6.53, 4.8, 3.53], [7.31, 6.45, 5.84], [1.2, 8.81, 3.25], [1.1, 9.66, 6.02], [8.46, 10.18, 4.05], [2.77, 7.53, 1.62], [7.67, 9.61, 9.76], [6.62, 9.4, 2.22], [9.01, 4.81, 5.23], [4.89, 6.37, 5.57], [3.74, 1.67, 7.29], [4.32, 9.66, 0.56], [7.66, 2.66, 2.45], [2.17, 3.44, 1.58], [10.0, 6.67, 8.77], [3.24, 4.16, 6.47], [0.86, 1.74, 6.75], [4.24, 3.54, 4.03], [1.41, 0.52, 0.96], [10.25, 9.25, 9.05], [3.06, 0.86, 4.96], [8.79, 1.95, 5.05], [6.27, 1.52, 8.72], [1.61, 3.17, 9.43], [3.49, 1.31, 2.24], [5.27, 6.74, 0.34], [5.3, 7.1, 2.95], [6.02, 3.75, 6.05], [6.41, 1.37, 6.27], [7.57, 4.72, 8.02], [10.25, 8.42, 0.8], [9.06, 0.23, 1.37], [2.17, 10.41, 8.18], [10.06, 2.86, 1.82], [0.03, 4.56, 7.4], [8.95, 5.08, 2.36], [7.94, 2.41, 10.37], [7.59, 7.37, 8.17], [2.39, 6.97, 6.67], [8.33, 10.24, 7.1], [0.59, 1.3, 3.76], [8.69, 2.46, 7.62], [3.72, 1.85, 9.97], [2.7, 5.41, 8.93], [0.89, 5.88, 0.84], [5.29, 3.93, 8.9], [6.51, 9.19, 5.26], [3.22, 8.27, 9.29], [0.31, 6.52, 3.31], [5.67, 1.4, 3.68], [5.46, 9.53, 7.96], [5.04, 3.4, 1.66], [6.06, 0.93, 0.93], [6.95, 4.61, 0.53], [10.23, 1.15, 9.42], [0.97, 3.99, 4.29], [2.7, 6.66, 4.23], [3.91, 9.39, 3.3], [8.0, 7.3, 3.33], [7.87, 6.95, 0.27], [9.61, 4.13, 10.11]], "Ti": [[5.0, 0.1, 2.31], [9.02, 7.94, 9.74], [6.91, 2.94, 7.51]], "Zr": [[2.03, 0.18, 3.17], [6.74, 6.25, 1.98], [10.33, 0.09, 7.6], [4.64, 2.13, 5.45], [6.07, 7.8, 6.68], [10.29, 3.24, 5.74]]}}, "density": {"method": "The volume that VASP's r²SCAN+rVV10 gave after the learned potential's quench.", "known_error": "It was 4% from the measured density (root mean square) in 45 oxide glasses and dense films.", "g_per_cm3": 5.49}, "thermal_conductivity": {"method": "Calculated by the harmonic theory of Allen and Feldman, in r²SCAN+rVV10 without spin, by our plane-wave PAW DFT code. That relaxed the cell's atoms again at its volume, to 0.003 eV/Å, and found its force constants by perturbation theory, at 500 eV and Γ. They were interpolated to 4×4×4 wavevectors, with the long-ranged forces of the Born charges. A mode's diffusivity sums its couplings to the others by the heat flux, and we gave that sum's delta function a Gaussian's standard deviation of 1.3 meV, which is four spacings of the lower half of the modes. The modes have Bose–Einstein statistics, and the structure is frozen at every temperature. Anharmonicity, the long free paths of sound waves, any electrons' heat and a film's interfaces are left out.", "known_error": "It usually reads low, and it failed its check on films. For about 55 bulk oxide glasses at room temperature, it gave a median 0.8 of the measured value, and 0.65 to 1.1 for eight in ten. About a quarter of those were measured as diffusivities, which we multiplied by our own heat capacities. For 19 oxide and nitride films the median was 0.8 too, but that range was 0.5 to 1.6, and it predicted the changes between one laboratory's films no better than assuming none. In–Zn and In–Ga–Zn oxides read 0.45 to 0.75, and no oxide of Hf or Zr could be checked. Other temperatures are nearly unchecked, and the cold values can be much lower still, as Si₃N₄'s was at 100 K.", "at_300_k_w_per_m_k": 0.999, "along_x_y_and_z_at_300_k_w_per_m_k": [0.948, 0.961, 1.09], "by_temperature_w_per_m_k": {"100 K": 0.415, "150 K": 0.624, "200 K": 0.787, "250 K": 0.909, "300 K": 0.999, "400 K": 1.11, "500 K": 1.18, "600 K": 1.22}}, "dielectric_response": {"method": "Perturbation theory in r²SCAN+rVV10 by our DFT code, on a shifted 2×2×2 mesh, with the ions' part from the harmonic modes at Γ. One soft mode can dominate that part in a cell.", "known_error": "These weren't themselves checked against measurements. In 356 oxide cells both constants were a median 2% above those of a method in VASP, whose static constant erred by about 25% against measured oxides. That one was 1.6 to 1.8 times too high for five of nine films with much La or Zr, and only 0.4 to 0.6 of the four highest measured constants, those of Nb₂O₅, SrTa₂O₆, LaLuO₃ and a bismuth borate.", "electronic_dielectric_constant": 3.84, "static_dielectric_constant": 17.0, "mean_born_charges_e": {"Al": 2.96, "Hf": 4.78, "O": -2.24, "Ti": 4.92, "Zr": 5.03}}, "run_times": ["r²SCAN+rVV10 relaxation, perturbation theory with a field and Allen–Feldman sums in our DFT code (99 atoms): 509 s on 16 vCPUs (AMD EPYC)."]}